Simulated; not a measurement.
{"material": "amorphous Hf₀.₈Be₀.₂O₁.₈ on 4H-SiC", "family": "amorphous insulators on GaN and silicon carbide", "design": {"channel": "4H-SiC", "host": "Hf", "guest": "Be", "share": 0.2, "nitrogen": 0}, "what": "one periodic stack of amorphous Hf₀.₈Be₀.₂O₁.₈ and 4H-SiC(0001), with two interfaces", "formula": "Be7Hf28C120H24O75Si120", "method": "Quenched from the melt with the learned potential PET-MAD, and partly relaxed in r²SCAN with the channel's inner planes held. The barriers use this stack's line-up, HSE06 edges for the channel, and dielectric-dependent PBE0 edges for the vibrating glass. The channel is two mirrored halves, whose backs are capped with hydrogen and face each other across a gap.", "check_against_measurements": {"summary": "Barriers for holes were compared with 18 photoemission values from three groups, mostly of simple oxides on GaN. A change of insulator within one group's values was 0.63 eV off, against 1.03 eV for predicting no change, but among the metal oxides alone it was hardly better than predicting no change. Barriers for electrons failed the same check (1.6 eV off, no better than no change), and oxynitrides, the interface's own dipole and the other properties are unchecked.", "properties": {"barrier for holes": {"bar": "missed, with an error in a change of 0.63 eV, where 0.5 was allowed and predicting no change gives 1.03", "least_change_taken_as_resolved": "0.65 eV"}}, "failed": {"barrier for electrons": "an error in a change of 1.63 eV, against a bar of 0.50 and 1.60 for predicting no change"}}, "caveats": ["The hybrid's gaps of these glasses can miss those of real films by about 2 eV either way. Silica's is 9.9 eV against a measured 8.9 (Afanas'ev and Stesmans, 2000), and MgO's barriers on GaN are 2.3 eV for holes and 0.1 for electrons, against a measured 1.2 and 2.8 (Supardan and colleagues, 2019)."], "caution": "Some of these results are doubtful; see the notes after them.", "against_photoemission": "This very pair wasn't compared. In the check's HfO₂ on 4H-SiC, the insulator's conduction edge over the channel's valence edge is 0.23 eV above one group's measured value, and the barrier for holes is 0.57 eV above one group's measured value. This design may miss by another amount.", "quench_ps": 13.8, "barriers_ev": {"electrons": 0.975, "holes": 2.151}, "r2scan_gap_at_one_k_point_ev": 2.512, "largest_force_left_ev_angstrom": 0.151, "structure_from_learned_potential": {"lattice_angstrom": [[9.228, 5.328, 0.0], [-9.228, 5.328, 0.0], [0.0, 0.0, 43.507]], "sites_fractional": [["Si", 0.0049, 0.5048, 0.631], ["Si", 0.1721, 0.8345, 0.6311], ["Si", 0.0055, 0.0073, 0.6296], ["Si", 0.1742, 0.3354, 0.6314], ["Si", 0.338, 0.6676, 0.6302], ["Si", 0.3335, 0.1687, 0.6299], ["Si", 0.5082, 0.504, 0.6293], ["Si", 0.6713, 0.8383, 0.6313], ["Si", 0.505, 0.01, 0.6298], ["Si", 0.6697, 0.3368, 0.6308], ["Si", 0.842, 0.6728, 0.6316], ["Si", 0.8383, 0.17, 0.6306], ["C", 0.1725, 0.6696, 0.6158], ["C", 0.3353, 0.0028, 0.6159], ["C", 0.1708, 0.1709, 0.615], ["C", 0.338, 0.5025, 0.616], ["C", 0.5027, 0.8381, 0.6169], ["C", 0.5021, 0.334, 0.6156], ["C", 0.6738, 0.6722, 0.6164], ["C", 0.837, 0.0024, 0.6154], ["C", 0.6722, 0.1717, 0.6158], ["C", 0.8365, 0.5031, 0.6163], ["C", 0.0074, 0.8393, 0.6166], ["C", 0.0068, 0.3376, 0.617], ["Si", 0.1677, 0.6671, 0.5723], ["Si", 0.3331, 0.0002, 0.5722], ["Si", 0.1672, 0.1676, 0.5719], ["Si", 0.3335, 0.5002, 0.5723], ["Si", 0.5003, 0.8341, 0.5726], ["Si", 0.5003, 0.3332, 0.5722], ["Si", 0.6684, 0.6679, 0.5726], ["Si", 0.8337, 0.0001, 0.5722], ["Si", 0.6677, 0.1676, 0.5723], ["Si", 0.8335, 0.5004, 0.5727], ["Si", 0.0013, 0.8343, 0.5726], ["Si", 0.0014, 0.3341, 0.5729], ["C", 0.1667, 0.5, 0.5577], ["C", 0.3333, 0.8333, 0.5577], ["C", 0.1667, 1.0, 0.5577], ["C", 0.3333, 0.3333, 0.5577], ["C", 0.5, 0.6667, 0.5577], ["C", 0.5, 0.1667, 0.5577], ["C", 0.6667, 0.5, 0.5577], ["C", 0.8333, 0.8333, 0.5577], ["C", 0.6667, 1.0, 0.5577], ["C", 0.8333, 0.3333, 0.5577], ["C", 0.0, 0.6667, 0.5577], ["C", 0.0, 0.1667, 0.5577], ["Si", 0.1667, 0.5, 0.5141], ["Si", 0.3333, 0.8333, 0.5141], ["Si", 0.1667, 1.0, 0.5141], ["Si", 0.3333, 0.3333, 0.5141], ["Si", 0.5, 0.6667, 0.5141], ["Si", 0.5, 0.1667, 0.5141], ["Si", 0.6667, 0.5, 0.5141], ["Si", 0.8333, 0.8333, 0.5141], ["Si", 0.6667, 1.0, 0.5141], ["Si", 0.8333, 0.3333, 0.5141], ["Si", 0.0, 0.6667, 0.5141], ["Si", 0.0, 0.1667, 0.5141], ["C", 0.1667, 0.6667, 0.4996], ["C", 0.3333, 0.0, 0.4996], ["C", 0.1667, 0.1667, 0.4996], ["C", 0.3333, 0.5, 0.4996], ["C", 0.5, 0.8333, 0.4996], ["C", 0.5, 0.3333, 0.4996], ["C", 0.6667, 0.6667, 0.4996], ["C", 0.8333, 0.0, 0.4996], ["C", 0.6667, 0.1667, 0.4996], ["C", 0.8333, 0.5, 0.4996], ["C", 0.0, 0.8333, 0.4996], ["C", 0.0, 0.3333, 0.4996], ["Si", 0.1667, 0.6667, 0.4562], ["Si", 0.3333, 0.0, 0.4562], ["Si", 0.1667, 0.1667, 0.4562], ["Si", 0.3333, 0.5, 0.4562], ["Si", 0.5, 0.8333, 0.4562], ["Si", 0.5, 0.3333, 0.4562], ["Si", 0.6667, 0.6667, 0.4562], ["Si", 0.8333, 0.0, 0.4562], ["Si", 0.6667, 0.1667, 0.4562], ["Si", 0.8333, 0.5, 0.4562], ["Si", 0.0, 0.8333, 0.4562], ["Si", 0.0, 0.3333, 0.4562], ["C", 1.0, 0.5, 0.4419], ["C", 0.1667, 0.8333, 0.4419], ["C", 0.0, 0.0, 0.4419], ["C", 0.1667, 0.3333, 0.4419], ["C", 0.3333, 0.6667, 0.4419], ["C", 0.3333, 0.1667, 0.4419], ["C", 0.5, 0.5, 0.4419], ["C", 0.6667, 0.8333, 0.4419], ["C", 0.5, 1.0, 0.4419], ["C", 0.6667, 0.3333, 0.4419], ["C", 0.8333, 0.6667, 0.4419], ["C", 0.8333, 0.1667, 0.4419], ["Si", 1.0, 0.5, 0.3984], ["Si", 0.1667, 0.8333, 0.3984], ["Si", 0.0, 0.0, 0.3984], ["Si", 0.1667, 0.3333, 0.3984], ["Si", 0.3333, 0.6667, 0.3984], ["Si", 0.3333, 0.1667, 0.3984], ["Si", 0.5, 0.5, 0.3984], ["Si", 0.6667, 0.8333, 0.3984], ["Si", 0.5, 1.0, 0.3984], ["Si", 0.6667, 0.3333, 0.3984], ["Si", 0.8333, 0.6667, 0.3984], ["Si", 0.8333, 0.1667, 0.3984], ["C", 0.1667, 0.6667, 0.3839], ["C", 0.3333, 0.0, 0.3839], ["C", 0.1667, 0.1667, 0.3839], ["C", 0.3333, 0.5, 0.3839], ["C", 0.5, 0.8333, 0.3839], ["C", 0.5, 0.3333, 0.3839], ["C", 0.6667, 0.6667, 0.3839], ["C", 0.8333, 0.0, 0.3839], ["C", 0.6667, 0.1667, 0.3839], ["C", 0.8333, 0.5, 0.3839], ["C", 0.0, 0.8333, 0.3839], ["C", 0.0, 0.3333, 0.3839], ["H", 0.1667, 0.6667, 0.3593], ["H", 0.3333, 0.0, 0.3593], ["H", 0.1667, 0.1667, 0.3593], ["H", 0.3333, 0.5, 0.3593], ["H", 0.5, 0.8333, 0.3593], ["H", 0.5, 0.3333, 0.3593], ["H", 0.6667, 0.6667, 0.3593], ["H", 0.8333, 0.0, 0.3593], ["H", 0.6667, 0.1667, 0.3593], ["H", 0.8333, 0.5, 0.3593], ["H", 0.0, 0.8333, 0.3593], ["H", 0.0, 0.3333, 0.3593], ["Si", 0.9948, 0.4992, 0.0003], ["Si", 0.166, 0.8363, 0.9975], ["Si", 0.9917, 0.9969, 0.9999], ["Si", 0.1574, 0.3309, 0.0004], ["Si", 0.328, 0.669, 0.9988], ["Si", 0.3232, 0.1654, 0.9994], ["Si", 0.4907, 0.4992, 0.9992], ["Si", 0.6608, 0.834, 0.001], ["Si", 0.4953, 0.0009, 0.0013], ["Si", 0.663, 0.3329, 0.0004], ["Si", 0.8286, 0.6637, 0.0005], ["Si", 0.8298, 0.1692, 0.0011], ["C", 0.1618, 0.6682, 0.0133], ["C", 0.3287, 0.0008, 0.0142], ["C", 0.1584, 0.1647, 0.0146], ["C", 0.3264, 0.5004, 0.0138], ["C", 0.4947, 0.8334, 0.0147], ["C", 0.4947, 0.3328, 0.013], ["C", 0.6616, 0.6652, 0.014], ["C", 0.8288, 0.001, 0.0145], ["C", 0.6624, 0.1671, 0.0149], ["C", 0.8287, 0.4988, 0.0146], ["C", 0.9972, 0.8319, 0.0134], ["C", 0.9947, 0.3342, 0.0155], ["Si", 0.166, 0.6673, 0.0573], ["Si", 0.3321, 0.9999, 0.0577], ["Si", 0.1651, 0.1661, 0.0578], ["Si", 0.3322, 0.5003, 0.0575], ["Si", 0.4988, 0.833, 0.058], ["Si", 0.499, 0.3332, 0.0573], ["Si", 0.6657, 0.6661, 0.0577], ["Si", 0.833, 0.0005, 0.058], ["Si", 0.666, 0.1668, 0.0582], ["Si", 0.8327, 0.4998, 0.0581], ["Si", 0.0002, 0.8331, 0.0574], ["Si", 0.9994, 0.3336, 0.0583], ["C", 0.1667, 0.5, 0.0722], ["C", 0.3333, 0.8333, 0.0722], ["C", 0.1667, 1.0, 0.0722], ["C", 0.3333, 0.3333, 0.0722], ["C", 0.5, 0.6667, 0.0722], ["C", 0.5, 0.1667, 0.0722], ["C", 0.6667, 0.5, 0.0722], ["C", 0.8333, 0.8333, 0.0722], ["C", 0.6667, 1.0, 0.0722], ["C", 0.8333, 0.3333, 0.0722], ["C", 0.0, 0.6667, 0.0722], ["C", 0.0, 0.1667, 0.0722], ["Si", 0.1667, 0.5, 0.1157], ["Si", 0.3333, 0.8333, 0.1157], ["Si", 0.1667, 1.0, 0.1157], ["Si", 0.3333, 0.3333, 0.1157], ["Si", 0.5, 0.6667, 0.1157], ["Si", 0.5, 0.1667, 0.1157], ["Si", 0.6667, 0.5, 0.1157], ["Si", 0.8333, 0.8333, 0.1157], ["Si", 0.6667, 1.0, 0.1157], ["Si", 0.8333, 0.3333, 0.1157], ["Si", 0.0, 0.6667, 0.1157], ["Si", 0.0, 0.1667, 0.1157], ["C", 0.1667, 0.6667, 0.1302], ["C", 0.3333, 0.0, 0.1302], ["C", 0.1667, 0.1667, 0.1302], ["C", 0.3333, 0.5, 0.1302], ["C", 0.5, 0.8333, 0.1302], ["C", 0.5, 0.3333, 0.1302], ["C", 0.6667, 0.6667, 0.1302], ["C", 0.8333, 0.0, 0.1302], ["C", 0.6667, 0.1667, 0.1302], ["C", 0.8333, 0.5, 0.1302], ["C", 0.0, 0.8333, 0.1302], ["C", 0.0, 0.3333, 0.1302], ["Si", 0.1667, 0.6667, 0.1736], ["Si", 0.3333, 0.0, 0.1736], ["Si", 0.1667, 0.1667, 0.1736], ["Si", 0.3333, 0.5, 0.1736], ["Si", 0.5, 0.8333, 0.1736], ["Si", 0.5, 0.3333, 0.1736], ["Si", 0.6667, 0.6667, 0.1736], ["Si", 0.8333, 0.0, 0.1736], ["Si", 0.6667, 0.1667, 0.1736], ["Si", 0.8333, 0.5, 0.1736], ["Si", 0.0, 0.8333, 0.1736], ["Si", 0.0, 0.3333, 0.1736], ["C", 1.0, 0.5, 0.188], ["C", 0.1667, 0.8333, 0.188], ["C", 0.0, 0.0, 0.188], ["C", 0.1667, 0.3333, 0.188], ["C", 0.3333, 0.6667, 0.188], ["C", 0.3333, 0.1667, 0.188], ["C", 0.5, 0.5, 0.188], ["C", 0.6667, 0.8333, 0.188], ["C", 0.5, 1.0, 0.188], ["C", 0.6667, 0.3333, 0.188], ["C", 0.8333, 0.6667, 0.188], ["C", 0.8333, 0.1667, 0.188], ["Si", 1.0, 0.5, 0.2315], ["Si", 0.1667, 0.8333, 0.2315], ["Si", 0.0, 0.0, 0.2315], ["Si", 0.1667, 0.3333, 0.2315], ["Si", 0.3333, 0.6667, 0.2315], ["Si", 0.3333, 0.1667, 0.2315], ["Si", 0.5, 0.5, 0.2315], ["Si", 0.6667, 0.8333, 0.2315], ["Si", 0.5, 1.0, 0.2315], ["Si", 0.6667, 0.3333, 0.2315], ["Si", 0.8333, 0.6667, 0.2315], ["Si", 0.8333, 0.1667, 0.2315], ["C", 0.1667, 0.6667, 0.246], ["C", 0.3333, 0.0, 0.246], ["C", 0.1667, 0.1667, 0.246], ["C", 0.3333, 0.5, 0.246], ["C", 0.5, 0.8333, 0.246], ["C", 0.5, 0.3333, 0.246], ["C", 0.6667, 0.6667, 0.246], ["C", 0.8333, 0.0, 0.246], ["C", 0.6667, 0.1667, 0.246], ["C", 0.8333, 0.5, 0.246], ["C", 0.0, 0.8333, 0.246], ["C", 0.0, 0.3333, 0.246], ["H", 0.1667, 0.6667, 0.2706], ["H", 0.3333, 0.0, 0.2706], ["H", 0.1667, 0.1667, 0.2706], ["H", 0.3333, 0.5, 0.2706], ["H", 0.5, 0.8333, 0.2706], ["H", 0.5, 0.3333, 0.2706], ["H", 0.6667, 0.6667, 0.2706], ["H", 0.8333, 0.0, 0.2706], ["H", 0.6667, 0.1667, 0.2706], ["H", 0.8333, 0.5, 0.2706], ["H", 0.0, 0.8333, 0.2706], ["H", 0.0, 0.3333, 0.2706], ["O", 0.4398, 0.7039, 0.9046], ["O", 0.048, 0.379, 0.8597], ["Hf", 0.9017, 0.13, 0.8015], ["Hf", 0.2833, 0.276, 0.755], ["O", 0.8603, 0.2471, 0.7692], ["Hf", 0.8235, 0.3121, 0.8661], ["O", 0.4721, 0.4965, 0.9619], ["Hf", 0.1474, 0.0262, 0.8146], ["O", 0.5373, 0.8415, 0.8502], ["O", 0.7825, 0.1426, 0.8375], ["O", 0.9656, 0.8458, 0.91], ["Hf", 0.9868, 0.6267, 0.8081], ["O", 0.1424, 0.132, 0.7221], ["O", 0.843, 0.1611, 0.6676], ["O", 0.2266, 0.4187, 0.732], ["O", 0.9823, 0.4883, 0.9624], ["O", 0.1971, 0.3277, 0.6698], ["O", 0.5113, 0.5066, 0.6665], ["O", 0.0927, 0.1255, 0.8989], ["Hf", 0.4269, 0.1778, 0.8743], ["O", 0.2721, 0.094, 0.7754], ["O", 0.78, 0.5545, 0.7858], ["O", 0.3282, 0.6871, 0.9614], ["O", 0.9496, 0.4642, 0.7244], ["O", 0.344, 0.5189, 0.8549], ["Be", 0.172, 0.1624, 0.6841], ["O", 0.6056, 0.1888, 0.7912], ["Hf", 0.2549, 0.8906, 0.7579], ["Hf", 0.4266, 0.514, 0.9189], ["Hf", 0.9202, 0.9252, 0.87], ["O", 0.8417, 0.2086, 0.9064], ["O", 0.2246, 0.7648, 0.8933], ["O", 0.8709, 0.6867, 0.6685], ["Be", 0.6989, 0.2148, 0.7623], ["O", 0.7711, 0.5428, 0.72], ["O", 0.5503, 0.8888, 0.7191], ["O", 0.3588, 0.9837, 0.8457], ["Hf", 0.4965, 0.2095, 0.6983], ["Hf", 0.6305, 0.3825, 0.8111], ["O", 0.7407, 0.8879, 0.8975], ["O", 0.0448, 0.8231, 0.7315], ["O", 0.1335, 0.3227, 0.9634], ["Hf", 0.1539, 0.0216, 0.9312], ["O", 0.3752, 0.3313, 0.8955], ["Hf", 0.5636, 0.811, 0.762], ["Be", 0.5738, 0.8574, 0.8871], ["O", 0.3458, 0.6626, 0.67], ["O", 0.3274, 0.037, 0.9089], ["Hf", 0.0098, 0.3558, 0.9336], ["O", 0.5029, 0.6249, 0.7305], ["Hf", 0.1895, 0.2882, 0.8673], ["Hf", 0.9557, 0.9431, 0.7398], ["Hf", 0.5594, 0.6582, 0.8357], ["O", 0.75, 0.7839, 0.7536], ["Hf", 0.7841, 0.8026, 0.9339], ["Hf", 0.3673, 0.8475, 0.6946], ["Hf", 0.5506, 0.016, 0.822], ["O", 0.4987, 0.0068, 0.9632], ["Hf", 0.3727, 0.5041, 0.696], ["O", 0.3178, 0.1627, 0.6685], ["Be", 0.9022, 0.0738, 0.682], ["O", 0.225, 0.729, 0.7274], ["O", 0.0878, 0.5576, 0.7837], ["O", 0.1186, 0.2812, 0.7828], ["O", 0.9785, 0.999, 0.7849], ["O", 0.8391, 0.4606, 0.8352], ["O", 0.0834, 0.8933, 0.8528], ["O", 0.6636, 0.8361, 0.9637], ["O", 0.8223, 0.6519, 0.9621], ["O", 0.1993, 0.4441, 0.9084], ["O", 0.5711, 0.4765, 0.8415], ["Be", 0.6823, 0.9124, 0.6993], ["O", 0.6716, 0.847, 0.6683], ["O", 0.2942, 0.1563, 0.9627], ["O", 0.6567, 0.5933, 0.914], ["O", 0.4192, 0.8838, 0.7819], ["O", 0.8278, 0.182, 0.9631], ["O", 0.0217, 0.1069, 0.8397], ["O", 0.1441, 0.683, 0.841], ["O", 0.6947, 0.9734, 0.7907], ["O", 0.6001, 0.2198, 0.8481], ["O", 0.7746, 0.7858, 0.8421], ["O", 0.6358, 0.2903, 0.9043], ["O", 0.1815, 0.8215, 0.6696], ["Hf", 0.767, 0.4889, 0.9281], ["Hf", 0.6593, 0.146, 0.9325], ["O", 0.4352, 0.3479, 0.7185], ["O", 0.6523, 0.3259, 0.6683], ["O", 0.6587, 0.2574, 0.7311], ["O", 0.1084, 0.8344, 0.7939], ["O", 0.4928, 0.3904, 0.7771], ["Hf", 0.3523, 0.8384, 0.9296], ["Be", 0.7864, 0.4061, 0.7222], ["Be", 0.2055, 0.8415, 0.8585], ["O", 0.3729, 0.016, 0.7216], ["O", 0.92, 0.4794, 0.904], ["O", 0.1849, 0.8552, 0.9592], ["O", 0.0189, 0.0397, 0.6677], ["O", 0.9755, 0.9747, 0.9619], ["Hf", 0.0577, 0.4111, 0.754], ["O", 0.8387, 0.002, 0.7134], ["O", 0.6728, 0.3309, 0.9618], ["O", 0.5143, 0.6556, 0.7929], ["Hf", 0.9931, 0.6549, 0.6986], ["Hf", 0.6424, 0.5624, 0.7495], ["Hf", 0.2143, 0.5896, 0.8711], ["O", 0.2941, 0.2008, 0.8427], ["O", 0.5454, 0.9734, 0.9064], ["O", 0.0126, 0.524, 0.6678], ["O", 0.4948, 0.0262, 0.6678]]}, "structure_after_r2scan": {"lattice_angstrom": [[9.228, 5.328, 0.0], [-9.228, 5.328, 0.0], [0.0, 0.0, 43.507]], "sites_fractional": [["Si", 0.0038, 0.5014, 0.6303], ["Si", 0.172, 0.8315, 0.6308], ["Si", 0.0049, 0.0046, 0.6291], ["Si", 0.1737, 0.3325, 0.631], ["Si", 0.3373, 0.6642, 0.6299], ["Si", 0.3333, 0.1659, 0.6295], ["Si", 0.5078, 0.5018, 0.6291], ["Si", 0.671, 0.8356, 0.6308], ["Si", 0.5046, 0.0066, 0.6295], ["Si", 0.6687, 0.3338, 0.6303], ["Si", 0.8414, 0.6701, 0.6312], ["Si", 0.8382, 0.1676, 0.6305], ["C", 0.1717, 0.6666, 0.6156], ["C", 0.3353, 0.0004, 0.6157], ["C", 0.1704, 0.1682, 0.6147], ["C", 0.3378, 0.5, 0.6157], ["C", 0.5022, 0.8354, 0.6167], ["C", 0.5016, 0.3322, 0.6155], ["C", 0.6735, 0.6698, 0.6162], ["C", 0.8364, 0.0003, 0.6152], ["C", 0.672, 0.1692, 0.6157], ["C", 0.8356, 0.5006, 0.6161], ["C", 0.007, 0.8369, 0.6165], ["C", 0.0063, 0.335, 0.6168], ["Si", 0.1677, 0.6667, 0.5722], ["Si", 0.3331, 0.9997, 0.5722], ["Si", 0.1672, 0.1671, 0.5717], ["Si", 0.3334, 0.4997, 0.5722], ["Si", 0.5001, 0.8337, 0.5725], ["Si", 0.5001, 0.3329, 0.5721], ["Si", 0.6685, 0.6674, 0.5725], ["Si", 0.8337, 0.9997, 0.5721], ["Si", 0.6678, 0.1672, 0.5723], ["Si", 0.8332, 0.4998, 0.5726], ["Si", 0.0013, 0.834, 0.5725], ["Si", 0.0014, 0.3336, 0.5727], ["C", 0.1667, 0.5, 0.5577], ["C", 0.3333, 0.8333, 0.5577], ["C", 0.1667, 1.0, 0.5577], ["C", 0.3333, 0.3333, 0.5577], ["C", 0.5, 0.6667, 0.5577], ["C", 0.5, 0.1667, 0.5577], ["C", 0.6667, 0.5, 0.5577], ["C", 0.8333, 0.8333, 0.5577], ["C", 0.6667, 1.0, 0.5577], ["C", 0.8333, 0.3333, 0.5577], ["C", 0.0, 0.6667, 0.5577], ["C", 0.0, 0.1667, 0.5577], ["Si", 0.1667, 0.5, 0.5141], ["Si", 0.3333, 0.8333, 0.5141], ["Si", 0.1667, 1.0, 0.5141], ["Si", 0.3333, 0.3333, 0.5141], ["Si", 0.5, 0.6667, 0.5141], ["Si", 0.5, 0.1667, 0.5141], ["Si", 0.6667, 0.5, 0.5141], ["Si", 0.8333, 0.8333, 0.5141], ["Si", 0.6667, 1.0, 0.5141], ["Si", 0.8333, 0.3333, 0.5141], ["Si", 0.0, 0.6667, 0.5141], ["Si", 0.0, 0.1667, 0.5141], ["C", 0.1667, 0.6667, 0.4996], ["C", 0.3333, 0.0, 0.4996], ["C", 0.1667, 0.1667, 0.4996], ["C", 0.3333, 0.5, 0.4996], ["C", 0.5, 0.8333, 0.4996], ["C", 0.5, 0.3333, 0.4996], ["C", 0.6667, 0.6667, 0.4996], ["C", 0.8333, 0.0, 0.4996], ["C", 0.6667, 0.1667, 0.4996], ["C", 0.8333, 0.5, 0.4996], ["C", 0.0, 0.8333, 0.4996], ["C", 0.0, 0.3333, 0.4996], ["Si", 0.1667, 0.6667, 0.4562], ["Si", 0.3333, 0.0, 0.4562], ["Si", 0.1667, 0.1667, 0.4562], ["Si", 0.3333, 0.5, 0.4562], ["Si", 0.5, 0.8333, 0.4562], ["Si", 0.5, 0.3333, 0.4562], ["Si", 0.6667, 0.6667, 0.4562], ["Si", 0.8333, 0.0, 0.4562], ["Si", 0.6667, 0.1667, 0.4562], ["Si", 0.8333, 0.5, 0.4562], ["Si", 0.0, 0.8333, 0.4562], ["Si", 0.0, 0.3333, 0.4562], ["C", 1.0, 0.5, 0.4419], ["C", 0.1667, 0.8333, 0.4419], ["C", 0.0, 0.0, 0.4419], ["C", 0.1667, 0.3333, 0.4419], ["C", 0.3333, 0.6667, 0.4419], ["C", 0.3333, 0.1667, 0.4419], ["C", 0.5, 0.5, 0.4419], ["C", 0.6667, 0.8333, 0.4419], ["C", 0.5, 1.0, 0.4419], ["C", 0.6667, 0.3333, 0.4419], ["C", 0.8333, 0.6667, 0.4419], ["C", 0.8333, 0.1667, 0.4419], ["Si", 1.0, 0.5, 0.3984], ["Si", 0.1667, 0.8333, 0.3984], ["Si", 0.0, 0.0, 0.3984], ["Si", 0.1667, 0.3333, 0.3984], ["Si", 0.3333, 0.6667, 0.3984], ["Si", 0.3333, 0.1667, 0.3984], ["Si", 0.5, 0.5, 0.3984], ["Si", 0.6667, 0.8333, 0.3984], ["Si", 0.5, 1.0, 0.3984], ["Si", 0.6667, 0.3333, 0.3984], ["Si", 0.8333, 0.6667, 0.3984], ["Si", 0.8333, 0.1667, 0.3984], ["C", 0.1667, 0.6667, 0.3839], ["C", 0.3333, 0.0, 0.3839], ["C", 0.1667, 0.1667, 0.3839], ["C", 0.3333, 0.5, 0.3839], ["C", 0.5, 0.8333, 0.3839], ["C", 0.5, 0.3333, 0.3839], ["C", 0.6667, 0.6667, 0.3839], ["C", 0.8333, 0.0, 0.3839], ["C", 0.6667, 0.1667, 0.3839], ["C", 0.8333, 0.5, 0.3839], ["C", 0.0, 0.8333, 0.3839], ["C", 0.0, 0.3333, 0.3839], ["H", 0.1667, 0.6667, 0.3593], ["H", 0.3333, 0.0, 0.3593], ["H", 0.1667, 0.1667, 0.3593], ["H", 0.3333, 0.5, 0.3593], ["H", 0.5, 0.8333, 0.3593], ["H", 0.5, 0.3333, 0.3593], ["H", 0.6667, 0.6667, 0.3593], ["H", 0.8333, 0.0, 0.3593], ["H", 0.6667, 0.1667, 0.3593], ["H", 0.8333, 0.5, 0.3593], ["H", 0.0, 0.8333, 0.3593], ["H", 0.0, 0.3333, 0.3593], ["Si", 0.9941, 0.4962, 0.9995], ["Si", 0.1651, 0.8347, 0.9983], ["Si", 0.992, 0.9949, 0.9999], ["Si", 0.1593, 0.3301, 1.0], ["Si", 0.3294, 0.6679, 0.9979], ["Si", 0.3243, 0.1645, 0.9991], ["Si", 0.4927, 0.4981, 0.9991], ["Si", 0.6621, 0.8319, 0.0004], ["Si", 0.4961, 0.9999, 0.0012], ["Si", 0.6628, 0.3295, 0.0001], ["Si", 0.8293, 0.6609, 0.0009], ["Si", 0.8308, 0.1668, 0.0009], ["C", 0.162, 0.6658, 0.0126], ["C", 0.3293, 0.9998, 0.0141], ["C", 0.1593, 0.1635, 0.0143], ["C", 0.3278, 0.4997, 0.0133], ["C", 0.4956, 0.8319, 0.0141], ["C", 0.4954, 0.3313, 0.0129], ["C", 0.6627, 0.6639, 0.014], ["C", 0.8292, 0.9989, 0.0144], ["C", 0.6634, 0.165, 0.0148], ["C", 0.829, 0.4959, 0.0146], ["C", 0.997, 0.8304, 0.0137], ["C", 0.996, 0.3328, 0.015], ["Si", 0.1659, 0.6665, 0.057], ["Si", 0.3323, 0.9998, 0.0576], ["Si", 0.1651, 0.1659, 0.0577], ["Si", 0.3323, 0.5003, 0.0572], ["Si", 0.499, 0.8326, 0.0577], ["Si", 0.4991, 0.3328, 0.0572], ["Si", 0.6657, 0.6659, 0.0576], ["Si", 0.833, 0.0001, 0.0579], ["Si", 0.6662, 0.1664, 0.0581], ["Si", 0.8326, 0.4991, 0.058], ["Si", 0.0, 0.8328, 0.0576], ["Si", 0.9994, 0.3334, 0.058], ["C", 0.1667, 0.5, 0.0722], ["C", 0.3333, 0.8333, 0.0722], ["C", 0.1667, 1.0, 0.0722], ["C", 0.3333, 0.3333, 0.0722], ["C", 0.5, 0.6667, 0.0722], ["C", 0.5, 0.1667, 0.0722], ["C", 0.6667, 0.5, 0.0722], ["C", 0.8333, 0.8333, 0.0722], ["C", 0.6667, 1.0, 0.0722], ["C", 0.8333, 0.3333, 0.0722], ["C", 0.0, 0.6667, 0.0722], ["C", 0.0, 0.1667, 0.0722], ["Si", 0.1667, 0.5, 0.1157], ["Si", 0.3333, 0.8333, 0.1157], ["Si", 0.1667, 1.0, 0.1157], ["Si", 0.3333, 0.3333, 0.1157], ["Si", 0.5, 0.6667, 0.1157], ["Si", 0.5, 0.1667, 0.1157], ["Si", 0.6667, 0.5, 0.1157], ["Si", 0.8333, 0.8333, 0.1157], ["Si", 0.6667, 1.0, 0.1157], ["Si", 0.8333, 0.3333, 0.1157], ["Si", 0.0, 0.6667, 0.1157], ["Si", 0.0, 0.1667, 0.1157], ["C", 0.1667, 0.6667, 0.1302], ["C", 0.3333, 0.0, 0.1302], ["C", 0.1667, 0.1667, 0.1302], ["C", 0.3333, 0.5, 0.1302], ["C", 0.5, 0.8333, 0.1302], ["C", 0.5, 0.3333, 0.1302], ["C", 0.6667, 0.6667, 0.1302], ["C", 0.8333, 0.0, 0.1302], ["C", 0.6667, 0.1667, 0.1302], ["C", 0.8333, 0.5, 0.1302], ["C", 0.0, 0.8333, 0.1302], ["C", 0.0, 0.3333, 0.1302], ["Si", 0.1667, 0.6667, 0.1736], ["Si", 0.3333, 0.0, 0.1736], ["Si", 0.1667, 0.1667, 0.1736], ["Si", 0.3333, 0.5, 0.1736], ["Si", 0.5, 0.8333, 0.1736], ["Si", 0.5, 0.3333, 0.1736], ["Si", 0.6667, 0.6667, 0.1736], ["Si", 0.8333, 0.0, 0.1736], ["Si", 0.6667, 0.1667, 0.1736], ["Si", 0.8333, 0.5, 0.1736], ["Si", 0.0, 0.8333, 0.1736], ["Si", 0.0, 0.3333, 0.1736], ["C", 1.0, 0.5, 0.188], ["C", 0.1667, 0.8333, 0.188], ["C", 0.0, 0.0, 0.188], ["C", 0.1667, 0.3333, 0.188], ["C", 0.3333, 0.6667, 0.188], ["C", 0.3333, 0.1667, 0.188], ["C", 0.5, 0.5, 0.188], ["C", 0.6667, 0.8333, 0.188], ["C", 0.5, 1.0, 0.188], ["C", 0.6667, 0.3333, 0.188], ["C", 0.8333, 0.6667, 0.188], ["C", 0.8333, 0.1667, 0.188], ["Si", 1.0, 0.5, 0.2315], ["Si", 0.1667, 0.8333, 0.2315], ["Si", 0.0, 0.0, 0.2315], ["Si", 0.1667, 0.3333, 0.2315], ["Si", 0.3333, 0.6667, 0.2315], ["Si", 0.3333, 0.1667, 0.2315], ["Si", 0.5, 0.5, 0.2315], ["Si", 0.6667, 0.8333, 0.2315], ["Si", 0.5, 1.0, 0.2315], ["Si", 0.6667, 0.3333, 0.2315], ["Si", 0.8333, 0.6667, 0.2315], ["Si", 0.8333, 0.1667, 0.2315], ["C", 0.1667, 0.6667, 0.246], ["C", 0.3333, 0.0, 0.246], ["C", 0.1667, 0.1667, 0.246], ["C", 0.3333, 0.5, 0.246], ["C", 0.5, 0.8333, 0.246], ["C", 0.5, 0.3333, 0.246], ["C", 0.6667, 0.6667, 0.246], ["C", 0.8333, 0.0, 0.246], ["C", 0.6667, 0.1667, 0.246], ["C", 0.8333, 0.5, 0.246], ["C", 0.0, 0.8333, 0.246], ["C", 0.0, 0.3333, 0.246], ["H", 0.1667, 0.6667, 0.2706], ["H", 0.3333, 0.0, 0.2706], ["H", 0.1667, 0.1667, 0.2706], ["H", 0.3333, 0.5, 0.2706], ["H", 0.5, 0.8333, 0.2706], ["H", 0.5, 0.3333, 0.2706], ["H", 0.6667, 0.6667, 0.2706], ["H", 0.8333, 0.0, 0.2706], ["H", 0.6667, 0.1667, 0.2706], ["H", 0.8333, 0.5, 0.2706], ["H", 0.0, 0.8333, 0.2706], ["H", 0.0, 0.3333, 0.2706], ["O", 0.4691, 0.6635, 0.8931], ["O", 0.0436, 0.3606, 0.8588], ["Hf", 0.8998, 0.1162, 0.8007], ["Hf", 0.282, 0.2649, 0.7544], ["O", 0.859, 0.2323, 0.7679], ["Hf", 0.8215, 0.2968, 0.8658], ["O", 0.4795, 0.4969, 0.9617], ["Hf", 0.1424, 0.0082, 0.8135], ["O", 0.5453, 0.8389, 0.8489], ["O", 0.7827, 0.1307, 0.8366], ["O", 0.9699, 0.8364, 0.9107], ["Hf", 0.9839, 0.6118, 0.8084], ["O", 0.1428, 0.1215, 0.7213], ["O", 0.8442, 0.1589, 0.6674], ["O", 0.2219, 0.4049, 0.7313], ["O", 0.9778, 0.4814, 0.9613], ["O", 0.198, 0.3235, 0.6692], ["O", 0.5107, 0.504, 0.6664], ["O", 0.0908, 0.1144, 0.8982], ["Hf", 0.4239, 0.1592, 0.8731], ["O", 0.2669, 0.0792, 0.7747], ["O", 0.7784, 0.5384, 0.7851], ["O", 0.3306, 0.6886, 0.9601], ["O", 0.9504, 0.4549, 0.7241], ["O", 0.3237, 0.486, 0.8476], ["Be", 0.1716, 0.1548, 0.6836], ["O", 0.6062, 0.1768, 0.7903], ["Hf", 0.2537, 0.8786, 0.7571], ["Hf", 0.4349, 0.4927, 0.9178], ["Hf", 0.9216, 0.909, 0.87], ["O", 0.8469, 0.1935, 0.906], ["O", 0.2425, 0.7488, 0.8928], ["O", 0.87, 0.6823, 0.6682], ["Be", 0.6986, 0.2017, 0.7614], ["O", 0.7699, 0.532, 0.7194], ["O", 0.5476, 0.872, 0.7191], ["O", 0.358, 0.9661, 0.8455], ["Hf", 0.4968, 0.201, 0.6978], ["Hf", 0.6282, 0.3684, 0.8106], ["O", 0.7461, 0.8775, 0.8977], ["O", 0.0454, 0.8145, 0.7307], ["O", 0.1395, 0.3237, 0.9628], ["Hf", 0.1516, 0.0213, 0.9316], ["O", 0.3752, 0.3122, 0.8938], ["Hf", 0.5584, 0.7939, 0.7625], ["Be", 0.5784, 0.8403, 0.8864], ["O", 0.3446, 0.6562, 0.6694], ["O", 0.3211, 0.0212, 0.9091], ["Hf", 0.0137, 0.3484, 0.9323], ["O", 0.4958, 0.6083, 0.732], ["Hf", 0.1869, 0.2722, 0.8651], ["Hf", 0.9533, 0.9313, 0.739], ["Hf", 0.5551, 0.6407, 0.8385], ["O", 0.7486, 0.7708, 0.7517], ["Hf", 0.7862, 0.7898, 0.9343], ["Hf", 0.3676, 0.8404, 0.6942], ["Hf", 0.5512, 0.0021, 0.8212], ["O", 0.4984, 0.0066, 0.9631], ["Hf", 0.3701, 0.4964, 0.6956], ["O", 0.3175, 0.1573, 0.6681], ["Be", 0.9014, 0.07, 0.6819], ["O", 0.2253, 0.7192, 0.7268], ["O", 0.084, 0.5424, 0.7839], ["O", 0.1154, 0.2653, 0.7823], ["O", 0.9741, 0.9826, 0.7841], ["O", 0.8367, 0.4443, 0.8351], ["O", 0.0839, 0.8763, 0.8525], ["O", 0.6673, 0.8316, 0.963], ["O", 0.827, 0.6464, 0.9627], ["O", 0.2057, 0.4328, 0.9067], ["O", 0.5686, 0.4589, 0.842], ["Be", 0.6811, 0.8998, 0.6995], ["O", 0.6702, 0.8416, 0.6677], ["O", 0.298, 0.1559, 0.9621], ["O", 0.6678, 0.5756, 0.9145], ["O", 0.4177, 0.8688, 0.7815], ["O", 0.8317, 0.1772, 0.9628], ["O", 0.0185, 0.0885, 0.839], ["O", 0.1403, 0.6661, 0.8412], ["O", 0.6954, 0.9624, 0.7891], ["O", 0.5973, 0.2034, 0.8475], ["O", 0.7736, 0.7649, 0.8433], ["O", 0.6464, 0.2756, 0.9038], ["O", 0.1825, 0.8163, 0.6691], ["Hf", 0.7821, 0.4797, 0.9297], ["Hf", 0.6631, 0.1286, 0.9317], ["O", 0.4346, 0.3389, 0.7181], ["O", 0.6491, 0.3205, 0.6678], ["O", 0.6598, 0.2483, 0.7306], ["O", 0.1068, 0.8182, 0.7932], ["O", 0.4905, 0.3758, 0.7769], ["Hf", 0.3398, 0.8431, 0.9313], ["Be", 0.7876, 0.3969, 0.7221], ["Be", 0.2065, 0.8235, 0.858], ["O", 0.3734, 0.0066, 0.7215], ["O", 0.9304, 0.4664, 0.9036], ["O", 0.1798, 0.8524, 0.9597], ["O", 0.0179, 0.0366, 0.6671], ["O", 0.9768, 0.9715, 0.9619], ["Hf", 0.0548, 0.3978, 0.7536], ["O", 0.838, 0.9934, 0.7128], ["O", 0.6729, 0.3225, 0.9617], ["O", 0.526, 0.6474, 0.7947], ["Hf", 0.9904, 0.6458, 0.6978], ["Hf", 0.6411, 0.5493, 0.7494], ["Hf", 0.2172, 0.5703, 0.869], ["O", 0.2922, 0.1809, 0.8413], ["O", 0.541, 0.9457, 0.9082], ["O", 0.0097, 0.5173, 0.6672], ["O", 0.4943, 0.0198, 0.6676]]}, "definitions": "The barrier for holes is the channel's valence edge less the insulator's, and that for electrons is the insulator's conduction edge less the channel's. By our own rule, the glass's valence edge passes over one filled level for every 20 anions, which in oxides usually puts it 0.2 to 0.7 eV under the highest, and with nitrogen can put it further. Its conduction edge passes over up to as many empty levels that are spread over fewer than ten atoms.", "notes_on_the_results": {"known_limit": "Against 12 measured cases on GaN and SiC, ten of this method's conduction edges were within about 0.8 eV, as often high as low. MgO's was about 3 eV too low, and that of an oxide of Al and Ti 1.5 eV too high. So a change in the barrier for electrons between insulators was no better than predicting none. "}, "run_times": ["r²SCAN and HSE06 on the channel's crystal (8 atoms): 8 s on 16 vCPUs (Intel Xeon).", "melt, quench and vibrations of the glass with PET-MAD, 6 runs (98 atoms): 2,570 to 3,251 s each on 4 vCPUs (AMD EPYC).", "r²SCAN relaxation of the glass in the DFT code, 6 runs (98 atoms): 114 to 414 s each on 16 vCPUs (AMD EPYC, Intel Xeon).", "levels of the glass in the DFT code, once with HSE06 and twice with dielectric-dependent PBE0, 6 runs (98 atoms): 385 to 1,327 s each on 16 vCPUs (AMD EPYC, Intel Xeon).", "melt and quench of the insulator on the channel with PET-MAD, 10 runs (278 atoms): 1,221 to 2,126 s each on 16 vCPUs (AMD EPYC).", "r²SCAN relaxation of the stack in the DFT code, 10 runs (374 atoms): 229 to 441 s each on 16 vCPUs (AMD EPYC, Intel Xeon)."]}